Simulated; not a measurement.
{"formula": "Ag2VO2(AsO4)", "space_group": "P-1", "property": "pair of antisites", "of": {"defect": "As and V on each other's sites", "charge": 0}, "method": {"name": "r²SCAN supercell, relaxed in a fixed cell", "program": "dft", "known_error": "It wasn't checked against measurement; in our tests larger cells changed it by up to 0.52 eV, and may change it by more where the two atoms aren't neighbours or leave their sites."}, "notes": ["Two nearby atoms of unlike elements, from among Ag, As and V, were exchanged in a supercell of 120 atoms that repeats every 12.8 Å, and all atoms were relaxed in the fixed cell.", "Only the neutral defect was calculated, though in a crystal with a gap a charged one may cost less.", "An element's sites are numbered in the order in which the structure lists them.", "The remaining notes are on the crystal's structure and ground state.", "r²SCAN puts Cu's and Ag's filled d levels too high, so such a compound's gap is typically 0.8 to 1.5 eV too narrow, and can close."], "caution": "The crystal's structure or ground state is in some doubt; see the notes after the results.", "structure": {"cell": {"a": 6.424, "b": 6.376, "c": 7.098, "alpha": 92.69, "beta": 115.85, "gamma": 89.47}, "sites": [["Ag", "2i", 0.1098, 0.3851, 0.2106], ["Ag", "2i", 0.3136, 0.5956, 0.6514], ["V", "2i", 0.1196, 0.08, 0.7296], ["As", "2i", 0.3461, 0.8504, 0.1906], ["O", "2i", 0.0022, 0.7952, 0.4999], ["O", "2i", 0.1653, 0.9966, 0.2579], ["O", "2i", 0.2103, 0.2685, 0.9083], ["O", "2i", 0.2259, 0.8114, 0.926], ["O", "2i", 0.3963, 0.6191, 0.3075], ["O", "2i", 0.4075, 0.0053, 0.7201]], "relaxed_in": "r²SCAN", "starting_structure": "a calculated one from the Materials Project"}, "values": {"energy_to_exchange_two_nearby_atoms_eV": 0.97}, "ground_state": {"method": "r²SCAN", "program": "dft", "energy_above_hull_meV_per_atom": 1, "magnetic_order": "none"}, "notes_on_the_results": {"notes": ["The cheapest pair is As–V (3.30 Å), whose exchange takes 0.97 eV.", "The mean distance to the atoms that were nearest to each site goes from 1.69 to 1.71 Å with V on As's site (4 O) and from 1.66 to 1.74 Å with As on V's site (2 O). The distances that shorten by 0.4 Å or more, to under 3.6 Å, are 1 Ag–Ag from 3.83 to 3.27 Å, 1 Ag–O from 3.09 to 2.50 Å, 1 Ag–As from 3.68 to 3.26 Å and 1 Ag–O from 3.07 to 2.66 Å. One Ag atom moves by 0.6 Å.", "The crystal's gap in r²SCAN is 1.70 eV, and the swap leaves no level deep in it, and no free electrons or holes. Its empty levels lie down to about 0.2 eV under the conduction band.", "A learned potential (PET-OMat) gave DFT its first guesses. It also pushed the atoms around this pair to look for other minima, and the lowest that it reached in that way led DFT to the same energy as another starting structure. Also relaxed: As–V (3.35 Å), 0.01 eV higher; As–V (3.26 Å), 0.04 eV higher; Ag2–V (3.68 Å) from its first guess, 1.24 eV higher; Ag2–V (3.68 Å) from a pushed guess, 2.40 eV higher. Further pairs were relaxed only with that potential, which puts Ag1–V (3.45 Å), Ag1–V (3.78 Å), Ag1–V (3.87 Å) and 8 more higher, though it can misrank them.", "The remaining notes are on the crystal's structure and ground state.", "The crystal's relaxation moved far from the starting structure."]}, "run_times": {"this_property": ["The learned potential PET-OMat, relaxations of a supercell with an antisite pair (120 atoms, 15 defect positions): 7.3 min on 16 vCPUs (AMD EPYC).", "r²SCAN relaxation in a fixed cell, 8 runs (120 atoms, 8 k-points): from 2.2 min (9 steps) to 5.2 min (21 steps) on 16 vCPUs (AMD EPYC), summing to 28 min.", "r²SCAN single point, 17 runs (120 atoms): from 83 s (12 k-points) to 3.9 min (8 k-points, spin-polarised) on 16 vCPUs, summing to 35 min.", "r²SCAN single point, 2 runs (20 atoms): 9 s (48 k-points) and 26 s (72 k-points) on 4 vCPUs.", "Together these used 19 vCPU-hours.", "Its runs, timed or not, include those on the perfect crystal."]}}